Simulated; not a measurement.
{"formula": "MgFe4P12", "space_group": "Im-3", "property": "relaxed structure and formation energy", "method": {"name": "r²SCAN", "program": "dft", "known_error": "On magnetic metals in our tests, it missed measured formation enthalpies by 0.08 eV per atom and volumes by 2% on average. Its competing phases and elements may have used any of our builds. Put on one zero, their energies agreed within 0.13 meV per atom in nine of ten, but about one magnetic run in fifty ended in another state."}, "notes": ["A learned potential took the relaxation's first steps, and DFT finished it. No distortion of lower symmetry was looked for, except any that an order of spins or orbitals brings, so the crystal may be unstable against one.", "The hull is built from a list of measured and predicted phases of these elements, in the same method. Most of those were relaxed by a learned potential and then loosely by DFT, which in a few left the potential's cell as it was.", "In our tests the cohesive energies of 22 transition metals missed by 0.4 eV per atom on average, and a compound carries its elements' errors in proportion.", "The states at the Fermi level are averaged over about 0.1 eV.", "The formation energy is relative to hcp Mg, ferromagnetic bcc Fe and black P (measured enthalpies usually start from red P or else from white P, which lies higher).", "Our list of phases has no other structure of this formula, so none was compared.", "r²SCAN puts the magnetic metals Cr, Fe and Co too low in energy beside many of their compounds, so one that has been made can seem unstable, most of all where that element is among its competing phases. In our tests, the formation energies of CoSb, Co₂P, Zr₂Co, HfCo₂, FeGe, FeSi and Cr₃Si lay about 0.1 to 0.2 eV per atom above measured ones, but those of Pt's alloys with Cr or Fe (CrPt₃, FePt, FePt₃ and Fe₃Pt) lay about as far below.", "r²SCAN can give a metal moments that are too large, or that the real one lacks, and can choose the wrong order."], "caution": "Some of these results are doubtful; see the notes after them.", "structure": {"cell": {"a": 7.758}, "sites": [["Mg", "2a", 0, 0, 0], ["Fe", "8c", 0.25, 0.25, 0.25], ["P", "24g", 0, 0.147, 0.3516]], "relaxed_in": "r²SCAN", "before_relaxation": {"source": "a calculated one from the Alexandria database", "space_group": "Im-3", "cell": {"a": 7.769}, "sites": [["Mg", "2a", 0, 0, 0], ["Fe", "8c", 0.25, 0.25, 0.25], ["P", "24g", 0, 0.1481, 0.3527]]}}, "values": {"formation_energy_eV_per_atom": -0.333, "energy_above_hull_meV_per_atom": 99, "cohesive_energy_eV_per_atom": 3.92, "band_gap_eV": 0.0, "states_at_fermi_level_per_eV_per_atom": 0.37, "unenhanced_sommerfeld_coefficient_mJ_per_K2_per_mol_of_atoms": 0.87, "density_g_per_cm3": 4.4, "volume_Å3_per_atom": 13.73, "magnetic_order": "ferromagnetic", "kind_of_order_is_decided_in_this_method": true, "net_moment_μB_per_formula_unit": 1.6, "dimensions_of_bonding": 3, "is_polar": false, "nearest_neighbours_Å": {"Fe–P": 2.24, "Mg–P": 2.96}, "neighbours": {"Mg": "12 P at 2.96 Å [distorted MgP₁₂ icosahedron]", "Fe": "6 P at 2.24 Å [FeP₆ octahedron, angles 83 to 97°]", "P": "2 Fe at 2.24 Å, 2 P at 2.28 and 2.30 Å and 1 Mg at 2.96 Å"}, "shortest_distances_of_other_pairs_Å": {"Mg–Fe": 3.36, "Fe–Fe": 3.88}, "lowest_mixture_of_other_formulas": [{"formula": "FeP4", "space_group": "C2/c", "share_of_atoms": 0.49, "formation_energy_eV_per_atom": -0.353, "structure_is_from": "the Materials Project"}, {"formula": "FeP2", "space_group": "Pnnm", "share_of_atoms": 0.412, "formation_energy_eV_per_atom": -0.433, "structure_is_from": "the Materials Project"}, {"formula": "Mg3P2", "space_group": "Ia-3", "share_of_atoms": 0.098, "formation_energy_eV_per_atom": -0.824, "structure_is_from": "the Materials Project"}], "energy_above_that_mixture_meV_per_atom": 99}, "notes_on_the_results": {"notes": ["Through its 12 P, Mg shares faces with 8 Fe. Through its 6 P, Fe shares faces with 2 Mg, and corners with 6 Fe (Fe–P–Fe 120°).", "In its magnetic order, a distortion shifts atoms by up to 0.01 Å, which is averaged out in the structure that is given."]}, "run_times": {"relaxation_and_ground_state": ["The learned potential PET-OMat, first guess at the structure, which DFT may not use (17 atoms): 7 s on 4 vCPUs (AMD EPYC).", "r²SCAN single point, 5 runs (17 atoms): from 9 s (6×6×6 k-mesh, light settings) to 12 s (6×6×6 k-mesh, spin-polarised, light settings) on 4 vCPUs (AMD EPYC), summing to 51 s.", "r²SCAN single point, 7 runs (spin-polarised, light settings): from 7 s (17 atoms, 5×5×5 k-mesh) to 22 s (34 atoms, 108 k-points) on 16 vCPUs (AMD EPYC), summing to 87 s.", "r²SCAN relaxation, 8 runs (spin-polarised): from 12 s (17 atoms, 8×8×8 k-mesh, 2 steps) to 57 s (17 atoms, 8×8×8 k-mesh, 4 steps) on 16 vCPUs (AMD EPYC), summing to 3.2 min.", "r²SCAN single point with band energies (17 atoms, 8×8×8 k-mesh, bands at 154 k-points, spin-polarised): 40 s on 16 vCPUs (AMD EPYC).", "Together these used 89 vCPU-minutes."]}}